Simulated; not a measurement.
{"formula": "La2AuGa3", "space_group": "Fmmm", "property": "optical response and colour of a metal", "method": {"name": "r²SCAN", "program": "dft", "known_error": "In our tests on 21 metals, its reflectance near 633 nm missed the measured one by 4 percentage points in the median, but by 19 to 28 in copper, TiN and AuAl₂, and in an earlier test by 38 in VN."}, "notes": ["The spectrum is that of independent particles, without local fields or spin–orbit coupling. The free electrons' damping isn't calculated, but taken as 0.1 eV. The transitions between bands are smeared by 0.1 eV, and their lifetimes, which would smooth peaks and dips, are left out.", "A reflectance is a flat surface's at normal incidence, and the colour is that of its mirror reflection in daylight. They and ε are means over polarisations. The film is free-standing and has that mean ε, and the sunlight is AM1.5G. The sphere is far smaller than the wavelength, and a value for a range is a mean over photon energy.", "r²SCAN misplaces the f levels of La, so the transitions from or to them are unreliable.", "The lowest plasmon is taken as the first energy at which ε₁ rises through zero with an ε₂ under 2, or under 5 if that zero is sharp. The strongest peak of energy loss can lie far higher. Over 8 eV ε₁ often grazes zero, so the plasmon can be many eV wide, and another zero could have counted. Its energy hasn't been tested against measurement."], "values": {"unscreened_plasma_energy_of_free_electrons_eV": 2.92, "least_unscreened_plasma_energy_over_polarisations_eV": 2.66, "polarisation_of_plasmon_and_onset": "along a", "lowest_plasmon_eV": 13.03, "interband_onset_eV": null, "reflectance_percent": {"450 nm": 44, "550 nm": 45, "633 nm": 44, "650 nm": 45}, "permittivity_at_633_nm": {"ε1": 2.2, "ε2": 13}, "interband_ε2": {"0.5 eV": 64, "0.75 eV": 36, "1 eV": 24, "1.25 eV": 25, "1.5 eV": 18, "2 eV": 13, "3 eV": 8.9, "5 eV": 10}, "colour_CIELAB": {"L*": 73, "a*": -2, "b*": 1, "C*": 2}, "sunlight_absorbed_by_an_opaque_piece_percent": 48, "daylight_through_a_10_nm_film_percent": 31, "width_of_hyperbolic_range_eV": 0.0, "absorption_of_a_small_sphere_in_water_um2_per_um3": {"400 to 700 nm": 19, "700 to 1350 nm": 7.6}, "mean_interband_ε2_from_800_to_2500_nm": 31}, "structure": {"cell": {"a": 8.478, "b": 8.876, "c": 15.341}, "sites": [["La", "8f", 0.25, 0.25, 0.25], ["La", "8g", 0.2375, 0, 0], ["Au", "8i", 0, 0, 0.168], ["Ga", "8i", 0, 0, 0.3378], ["Ga", "16m", 0, 0.2424, 0.4185]], "relaxed_in": "r²SCAN", "starting_structure": "a calculated one from the Alexandria database"}, "ground_state": {"method": "r²SCAN", "program": "dft", "energy_above_hull_meV_per_atom": 37, "magnetic_order": "none"}, "notes_on_the_results": {"notes": ["The free electrons' plasma energy is 2.92 eV (3.2 along a, 2.9 along b and 2.7 along c). The plasmon is given for light polarised along a, where the crystal conducts best. That polarisation's ε₁ first rises through zero at 1.42 eV, but with an ε₂ of 11 that is too damped to count as a plasmon. The lowest zero that is sharp, or has little loss, is the plasmon at 13.03 eV.", "Up to 8 eV, the mean ε₂ of the transitions between bands has a local peak of 11 at 3.8 eV. For light polarised along a, the ε₂ of the transitions between bands is already over 1 at 0.3 eV, the lowest energy that is looked at, so no onset is given. A clear window, in which it stays under 1 just above the plasmon, is looked for only where the plasmon lies under 5 eV.", "At 633 nm, depending on the polarisation, it reflects 42% along a, 45% along b and 47% along c, a contrast of 5 points.", "The absorption of a small sphere of it in water has no strong, clear peak between 0.5 and 5 eV, but rises to 47 μm² per μm³ by 5 eV. The sphere's plasmon needs ε₁ near −3.5 and a small ε₂.", "From 4.21 eV to 5.02 eV, ε₁ is negative for one polarisation and positive for another, and that is the widest of several such stretches. But to count as hyperbolic it has to be larger in size than ε₂ in both, and no such range is 0.05 eV wide. Within that stretch it comes nearest at 4.56 eV, where ε is 1.7 + 7.6i along a, 0.16 + 11i along b and −0.92 + 9.7i along c."]}, "run_times": {"this_property": ["r²SCAN single point with independent-particle optics (12 atoms, 200 k-points, 100-point k-mesh for the optics, 210 bands, k·p interpolation between the k-points): 4.1 min on 4 vCPUs (Intel Xeon)."]}}